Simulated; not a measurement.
{"formula": "CoPO4", "space_group": "Pna2_1", "property": "band gap", "method": {"name": "HSE06, without phonons or spin–orbit coupling", "program": "dft", "known_error": "In our tests on 44 magnetic insulators of 3d metals, HSE06 missed the measured gap, mostly an edge of absorption, by 0.7 eV on average, and was usually too wide."}, "notes": ["Excitations within a partly filled d shell can absorb light far below this gap.", "Coordinates of k are in the reciprocal axes of the conventional cell.", "The remaining notes are on the crystal's structure and ground state.", "r²SCAN+U can choose the wrong magnetic order, or give one to a crystal that really has none."], "caution": "The crystal's structure or ground state is in some doubt; see the notes after the results.", "values": {"band_gap_eV": 3.07, "gap_type": "direct", "valence_top_at": "zone-boundary point k = (0, 0.5, 0)", "conduction_bottom_at": "zone-boundary point k = (0, 0.5, 0)", "least_direct_gap_eV": 3.07, "sizes_of_the_largest_moments_within_atomic_spheres_μB": {"Co": 2.98, "O": 0.13}}, "measured": ["Measured on CoPO4 (Pnma): ordered moment 3.1 μB (for Co, neutron powder diffraction)."], "structure": {"cell": {"a": 10.43, "b": 5.08, "c": 6.657}, "sites": [["Co", "4a", 0.1527, 0.1667, 0], ["P", "4a", 0.0963, 0.6687, 0.2552], ["O", "4a", 0.0433, 0.2516, 0.7942], ["O", "4a", 0.1028, 0.3708, 0.2166], ["O", "4a", 0.1448, 0.8126, 0.0669], ["O", "4a", 0.1769, 0.7346, 0.4423]], "relaxed_in": "r²SCAN+U (U = 2.3 eV on Co)", "starting_structure": "a calculated one from the Materials Project"}, "ground_state": {"method": "r²SCAN+U", "program": "dft", "energy_above_hull_meV_per_atom": 68, "band_gap_eV": 1.68, "magnetic_order": "antiferromagnetic"}, "notes_on_the_results": {"notes": ["The valence bands are as high at a point near k = (0, 0.33, 0), to within 0.01 eV.", "The remaining notes are on the crystal's structure and ground state.", "Another structure of this formula, one from the Materials Project in space group Cmcm, lies 53 meV per atom below the crystal.", "Another structure of this formula, one from the Materials Project in space group Pnma, lies 46 meV per atom below the crystal."]}, "run_times": {"this_property": ["HSE06 single point with band energies (24 atoms, 24 k-points, bands at 5 k-points, spin-polarised): 2.5 min on 16 vCPUs (AMD EPYC)."]}}